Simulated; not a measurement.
{"formula": "PrPd2Ge", "space_group": "Pnma", "property": "relaxed structure and formation energy", "method": {"name": "r²SCAN", "program": "our DFT code", "known_error": "On compounds of trivalent lanthanides with 4f in the core in our tests, it missed measured volumes by 1.5% and five formation enthalpies by 0.1 eV per atom on average. Its competing phases and elements may have used any of our builds. Put on one zero, their energies agreed within 0.13 meV per atom in nine of ten, but about one magnetic run in fifty ended in another state."}, "notes": ["A learned potential took the relaxation's first steps, and DFT finished it. No distortion of lower symmetry was looked for, except any that an order of spins or orbitals brings, so the crystal may be unstable against one.", "The hull is built from a list of measured and predicted phases of these elements, in the same method. Most of those were relaxed by a learned potential and then loosely by DFT, which in a few left the potential's cell as it was.", "The states at the Fermi level are averaged over about 0.1 eV.", "The formation energy is relative to double hcp Pr, fcc Pd (ferromagnetic in r²SCAN, unlike the real metal; the moments lower that metal by about 10 meV per Pd atom) and diamond Ge.", "Our list of phases has no other structure of this formula, so none was compared.", "Pr is calculated as trivalent, with its 4f electrons held in the core, so their moment and levels are left out. Its PAW file is pslibrary's, regenerated with an added f projector that was set by agreement with VASP.", "Holding 4f in the core leaves false steps in formation energy from one lanthanide to the next. The energy above the hull mostly cancels these steps. A frozen 4f shell overstates the lanthanides' contraction."], "values": {"formation_energy_eV_per_atom": -0.887, "energy_above_hull_meV_per_atom": 0, "band_gap_eV": 0.0, "states_at_fermi_level_per_eV_per_atom": 0.4, "unenhanced_sommerfeld_coefficient_mJ_per_K2_per_mol_of_atoms": 0.95, "density_g_per_cm3": 9.1, "volume_Å3_per_atom": 19.45, "magnetic_order_without_4f_moments": "none", "dimensions_of_bonding": 3, "is_polar": false, "nearest_neighbours_Å": {"Pd–Ge": 2.55, "Pr–Pd": 3.06}, "neighbours": {"Pr": "10 Pd at 3.06 to 3.69 Å, 3 Ge (1 at 3.12, 1 at 3.14 and 1 at 3.16 Å) and 4 Pr (2 at 3.95 and 2 at 4.01 Å) [2 more Ge at 3.76 Å]", "Pd": "3 Ge (1 at 2.55, 1 at 2.57 and 1 at 2.71 Å), 4 Pd (1 at 2.77, 1 at 2.99 and 2 at 3.19 Å) and 4 Pr at 3.06 to 3.37 Å", "Ge": "6 Pd (2 at 2.55, 2 at 2.57 and 2 at 2.71 Å) and 3 Pr (1 at 3.12, 1 at 3.14 and 1 at 3.16 Å) [2 more Pr at 3.76 Å]"}, "lowest_mixture_of_other_formulas": [{"formula": "Pr3Pd4Ge4", "space_group": "Immm", "share_of_atoms": 0.55, "formation_energy_eV_per_atom": -0.936, "structure_is_by_analogy": true}, {"formula": "Pr2Pd6Ge", "space_group": "R-3m", "share_of_atoms": 0.45, "formation_energy_eV_per_atom": -0.811, "structure_is_by_analogy": true}], "energy_above_that_mixture_meV_per_atom": -8}, "structure": {"cell": {"a": 7.683, "b": 7.02, "c": 5.77}, "sites": [["Pr", "4c", 0.033, 0.25, 0.15], ["Pd", "8d", 0.1761, 0.0526, 0.5891], ["Ge", "4c", 0.3763, 0.25, 0.8482]], "relaxed_in": "r²SCAN", "before_relaxation": {"source": "a calculated one from the Materials Project", "space_group": "Pnma", "cell": {"a": 7.663, "b": 7.034, "c": 5.776}, "sites": [["Pr", "4c", 0.0324, 0.25, 0.1502], ["Pd", "8d", 0.1768, 0.0527, 0.5885], ["Ge", "4c", 0.3761, 0.25, 0.8489]]}}, "notes_on_the_results": {"notes": ["The relaxed crystal is itself among the listed phases, one from the Materials Project, and the Materials Project or the COD lists a sample in its space group.", "No lower state came from starting with parallel or opposed spins."]}, "run_times": {"relaxation_and_ground_state": ["The learned potential PET-OMat, first guess at the structure, which DFT may not use (16 atoms): 7 s on 4 vCPUs (AMD EPYC).", "Our DFT code, r²SCAN single point, 3 runs (16 atoms): from 18 s (120 k-points, light settings) to 24 s (36 k-points, spin-polarised) on 4 vCPUs (AMD EPYC), summing to 60 s.", "Our DFT code, r²SCAN single point, 9 runs: from 9 s (16 atoms, 300 k-points) to 29 s (32 atoms, 54 k-points, spin-polarised, light settings) on 16 vCPUs (AMD EPYC), summing to 2.4 min.", "Our DFT code, r²SCAN relaxation (16 atoms, 120 k-points, 5 steps): 16 s on 16 vCPUs (AMD EPYC).", "Our DFT code, r²SCAN single point with band energies (16 atoms, 160 k-points, bands at 148 k-points): 21 s on 16 vCPUs (AMD EPYC).", "Together these used 53 vCPU-minutes."]}}